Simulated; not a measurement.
{"formula": "Cu2PSe3", "space_group": "Imm2", "property": "optical response and colour of a metal", "method": {"name": "r²SCAN", "program": "dft", "known_error": "In our tests on 21 metals, its reflectance near 633 nm missed the measured one by 4 percentage points in the median, but by 19 to 28 in copper, TiN and AuAl₂, and in an earlier test by 38 in VN."}, "notes": ["The spectrum is that of independent particles, without local fields or spin–orbit coupling. The free electrons' damping isn't calculated, but taken as 0.1 eV. The transitions between bands are smeared by 0.1 eV, and their lifetimes, which would smooth peaks and dips, are left out.", "A reflectance is a flat surface's at normal incidence, and the colour is that of its mirror reflection in daylight. They and ε are means over polarisations. The film is free-standing and has that mean ε, and the sunlight is AM1.5G. The sphere is far smaller than the wavelength, and a value for a range is a mean over photon energy. The dip is the lowest clear local minimum from 390 to 750 nm, and its place is only rough.", "The lowest plasmon is taken as the first energy at which ε₁ rises through zero with an ε₂ under 2, or under 5 if that zero is sharp. The strongest peak of energy loss can lie far higher. Over 8 eV ε₁ often grazes zero, so the plasmon can be many eV wide, and another zero could have counted. Its energy hasn't been tested against measurement."], "caution": "Some of these results are doubtful; see the notes after them.", "structure": {"cell": {"a": 4.315, "b": 11.357, "c": 5.032}, "sites": [["Cu", "4d", 0, 0.3358, 0], ["P", "2a", 0, 0, 0.0044], ["Se", "2b", 0, 0.5, 0.3044], ["Se", "4d", 0, 0.1611, 0.2729]], "relaxed_in": "r²SCAN", "starting_structure": "a calculated one from the Alexandria database"}, "values": {"unscreened_plasma_energy_of_free_electrons_eV": 2.84, "least_unscreened_plasma_energy_over_polarisations_eV": 0.9, "polarisation_of_plasmon_and_onset": "along a", "lowest_plasmon_eV": 18.24, "interband_onset_eV": null, "reflectance_percent": {"450 nm": 32, "550 nm": 33, "633 nm": 36, "650 nm": 36}, "permittivity_at_633_nm": {"ε1": 9.2, "ε2": 6.9}, "dip_in_reflectance": {"wavelength_nm": 480, "reflectance_percent": 30}, "interband_ε2": {"0.5 eV": 5.1, "0.75 eV": 13, "1 eV": 7.7, "1.25 eV": 4.6, "1.5 eV": 3.5, "2 eV": 7.1, "3 eV": 9.0, "5 eV": 5.3}, "colour_CIELAB": {"L*": 65, "a*": 3, "b*": 2, "C*": 4}, "sunlight_absorbed_by_an_opaque_piece_percent": 63, "daylight_through_a_10_nm_film_percent": 48, "width_of_hyperbolic_range_eV": 0.25, "absorption_of_a_small_sphere_in_water_um2_per_um3": {"400 to 700 nm": 11, "700 to 1350 nm": 4.8}, "mean_interband_ε2_from_800_to_2500_nm": 7.3}, "ground_state": {"method": "r²SCAN", "program": "dft", "energy_above_hull_meV_per_atom": 46, "magnetic_order": "none"}, "notes_on_the_results": {"notes": ["The free electrons' plasma energy is 2.84 eV (4.7 along a, 0.9 along b and 0.9 along c). The plasmon is given for light polarised along a, where the crystal conducts best. That polarisation's ε₁ first rises through zero at 1.92 eV, but with an ε₂ of 7.7 that is too damped to count as a plasmon. The lowest zero that is sharp, or has little loss, is the plasmon at 18.24 eV.", "Up to 8 eV, the mean ε₂ of the transitions between bands has local peaks of 13 at 0.8 eV, 12 at 3.5 eV and 8.5 at 5.8 eV. For light polarised along a, the ε₂ of the transitions between bands is already over 1 at 0.3 eV, the lowest energy that is looked at, so no onset is given. A clear window, in which it stays under 1 just above the plasmon, is looked for only where the plasmon lies under 5 eV.", "At 633 nm, by axis, ε is 0.17 + 7.7i along a, 17 + 9.5i along b and 11 + 3.5i along c. Depending on the polarisation, it reflects 37% along a, 41% along b and 30% along c, a contrast of 11 points.", "Between 0.5 and 5 eV, a small sphere of it in water absorbs with its most prominent peak at 4.40 eV, where its cross-section for each volume is 50 μm² per μm³ and ε is −0.17 + 5.3i for the polarisation that absorbs most. The sphere's plasmon needs ε₁ near −3.5 and a small ε₂.", "From 0.32 eV to 0.57 eV the crystal is hyperbolic: ε₁ is negative for one polarisation and positive for another, and in both larger in size than ε₂. The loss matters least at 0.39 eV, where ε is −108 + 41i along a, 6.2 + 3.9i along b and 6.3 + 2.3i along c. Its lower end is set by the positive ε₁, and just beyond it ε is 3.0 + 3.5i along c. Its upper end is set by the negative ε₁, and just beyond it ε is −30 + 30i along a.", "r²SCAN puts the filled d bands of Cu too high, so any transitions from them begin too low, in a true metal by some tenths of an eV. Its free electrons move almost only along one direction. Such a metal often opens a gap by a Peierls distortion, which needs a larger cell or less symmetry than the relaxation allows."]}, "run_times": {"this_property": ["r²SCAN single point with independent-particle optics (6 atoms, 480 k-points, 36 empty bands, k·p interpolation between the k-points): 15 min on 4 vCPUs (AMD EPYC 9R45)."]}}